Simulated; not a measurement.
{"formula": "MgZnSe2", "space_group": "P-4m2", "property": "a dopant's or impurity's charge states, levels and formation energy", "of": {"defect": "In on Mg's site"}, "series": ["Guests on Mg's site in MgZnSe2 (P-4m2)", "In on Mg's site in different crystals"], "results": {"r²SCAN+rVV10": {"method": {"name": "r²SCAN+rVV10 supercell at one k-point, searched from several starting structures in PBEsol, corrected for its size, and set against HSE06's band edges, with the energies of the states that are stable or nearly so from a larger supercell of 96 atoms", "program": "VASP 6.6.1 for the supercells and the alignment of the band edges, and our DFT code for the host's permittivities, gap in HSE06 and competing phases, with our own scripts for the search, the relaxations and the size correction", "known_error": "As it's run here, 16 levels of single donors were 0.12 eV from measured ones on average, or 39% of their mean depth. It gave no value for 4 more, which may be the harder ones. The tests of the method as it's run here weren't blind: the calculation, and our rules for which values count, were refined after results on those cases had been seen, though nothing was fitted to them. With earlier builds and no larger supercell, a blind test missed our pass mark on 20 donors, whose depths were 0.15 eV from measured ones on average (75% of the mean depth). Formation energies were checked only for 8 interstitial 3d metals in Si, and were 0.43 eV (16%) from measured ones on average, and mostly too low.", "formation_energies": "They are VASP's, all lowered by 0.04 eV, which is our DFT code's difference from it on single points at a charge of +1, each with its own elements. That is because VASP's PAW files here are lighter."}, "values": {"host_band_gap_in_HSE06_eV": 2.94, "stable_charges": [1, 0], "further_charges_may_be_stable": true, "transition_levels": [{"charges": "+1/0", "above_valence_band_eV": null, "below_conduction_band_eV": null}], "formation_energy_with_fermi_level_at_valence_band_top_eV": {"+1": -1.67, "0": null, "-1": 4.05}, "formation_energy_with_fermi_level_in_mid_gap_eV": -0.2, "growth_for_these_energies": {"favours_the_defect": "most", "chemical_potentials_from_elements_at_0_K_eV": {"In": 0.0, "Mg": -1.64}, "in_equilibrium_with": ["the phases into which the crystal would decompose, in its place", "solid InSe from the Materials Project", "solid MgSe from the Materials Project"]}, "unpaired_electrons": {"+1": 0, "0": 1}}, "bader_charges": {"method": "Bader's partition of r²SCAN+rVV10's density in our DFT code, on VASP's structures and spins, in units of e. They are usually much smaller than formal charges.", "by_the_cell's_charge": {"+1": {"guest": 1.17, "atom_that_it_replaces": 1.65, "nearest_neighbours": [{"element": "Se", "count": 4, "mean_charge": -0.99, "in_the_perfect_crystal": -1.25}]}}}, "second_code": {"method": "Our DFT code repeated the stable states in r²SCAN+rVV10 as single points on VASP's structures and spins, with its own PAW files and its own energies of the elements. It then searched each for a lower electronic state, with the spin free and the atoms held. The structures, the band edges, any change in a larger supercell and any hydrogen-like estimate are taken from the first calculation, so those aren't checked. For a localised carrier only the closed shell at its structure was repeated, since its energy is taken from that.", "formation_energy_from_the_elements_in_mid_gap": {"VASP_eV": 1.47, "dft_eV": 1.44, "difference_as_percent": -2.6}, "search_by_charge": {"+1": "It found no state more than 0.05 eV lower."}}}, "HSE06": {"method": {"name": "HSE06 supercell at one k-point, with the atoms relaxed from where r²SCAN+rVV10 left them after a search in PBEsol, and corrected for its size, with r²SCAN+rVV10's changes of energy in a larger supercell of 96 atoms", "program": "Our DFT code, after the semilocal runs in VASP 6.6.1, with our own scripts for the search, the relaxations and the size correction", "known_error": "As it's run here, 19 levels of single donors were 0.10 eV from measured ones on average, or 32% of their mean depth. It gave no value for 1 more, which may be the harder ones. The tests of the method as it's run here weren't blind: the calculation, and our rules for which values count, were refined after results on those cases had been seen, though nothing was fitted to them. With an earlier build of VASP, no larger supercell and the atoms held, a blind test missed our pass mark on 20 donors, whose depths were 0.13 eV from measured ones on average (59% of the mean depth)."}, "values": {"host_band_gap_eV": 2.94, "stable_charges": [1, 0], "further_charges_may_be_stable": true, "transition_levels": [{"charges": "+1/0", "above_valence_band_eV": null, "below_conduction_band_eV": null}]}}, "DD-RSH-CAM": {"method": {"name": "DD-RSH-CAM supercell at one k-point, with the atoms relaxed from where r²SCAN+rVV10 left them after a search in PBEsol, and corrected for its size, with r²SCAN+rVV10's changes of energy in a larger supercell of 96 atoms", "program": "Our DFT code, after the semilocal runs in VASP 6.6.1, with our own scripts for the search, the relaxations and the size correction", "known_error": "As it's run here, 20 levels of single donors were 0.15 eV from measured ones on average, or 50% of their mean depth, and mostly too deep. The tests of the method as it's run here weren't blind: the calculation, and our rules for which values count, were refined after results on those cases had been seen, though nothing was fitted to them. With an earlier build of VASP, no larger supercell and the atoms held, a blind test missed our pass mark on 17 donors, whose depths were 0.19 eV from measured ones on average (79% of the mean depth)."}, "values": {"host_band_gap_eV": 3.75, "stable_charges": [1, -1], "further_charges_may_be_stable": true, "transition_levels": [{"charges": "+1/-1", "above_valence_band_eV": 3.45, "below_conduction_band_eV": 0.3}]}}}, "agreement": "The functionals r²SCAN+rVV10, HSE06 and DD-RSH-CAM agree that this defect can turn positive (a donor level), but not on whether it can also turn negative (an acceptor level): in r²SCAN+rVV10 and HSE06 it is stable at a charge of +1 and 0; in DD-RSH-CAM at +1 and −1. A level counts here however deep it is, and needn't dope the crystal. Further charges may be stable in each. No level has a value in two of them. Levels that aren't settled in r²SCAN+rVV10 and HSE06 are left out of this comparison, and may differ more. These results aren't independent: the hybrids start from r²SCAN+rVV10's structures and spins, or from each other's, and try no other charge, and r²SCAN+rVV10 takes HSE06's band edges.", "formation_energy_from_the_elements_in_mid_gap": {"about": "The guest comes from its element at 0 K, and any atom that it replaces returns to its own, so no compound limits their chemical potentials. The Fermi level is in the middle of HSE06's gap, and each method has its own lowest charge there. The elements have r²SCAN's structures and magnetic orders in each method, but for weak moments and moves worth under 0.05 eV, and any change that r²SCAN found in a larger supercell is added in each. Unless it's noted otherwise, the r²SCAN and rev-vdW-DF2 values are VASP's, shifted by our DFT code's difference from it on single points in r²SCAN. The HSE06 value comes from the same code and supercells as its levels, with no dispersion forces. The rev-vdW-DF2 value comes from single points in VASP on r²SCAN's structures and spins, at each charge within 0.5 eV of the lowest in r²SCAN. HSE06's and rev-vdW-DF2's formation energies haven't been checked against measurements.", "r²SCAN+rVV10": {"program": "VASP, shifted towards our DFT code", "charge": 1, "energy_eV": 1.44}, "HSE06": {"program": "our DFT code", "charge": 1, "energy_eV": 1.39, "by_charge_with_fermi_level_at_valence_band_top_eV": {"+1": -0.08}}, "rev-vdW-DF2": {"program": "VASP, shifted towards our DFT code", "charge": 1, "energy_eV": 1.5}, "agreement": {"on_the_sign": "they agree", "spread_eV": 0.11, "spread_as_percent_of_the_mean_size": 8}}, "explaining_quantities": {"about": "These are for the first supercell, and the charges that came out stable, except those whose energy is only an estimate. Each functional relaxes from the last one's structure, and stops once it's predicted to gain under 8 meV more (16 in r²SCAN, after its first step), so distances may be a few hundredths of an Å off its own minimum, or still the last one's. One k-point can split bonds that should be equal, by as much as 6% for a soft centre in a narrow gap, and so a splitting of that size doesn't show a real distortion. A guest's move off its site may be false too. Orbitals are Kohn–Sham ones at the supercell's one k-point, which misses the band edges, and count from that functional's own valence-band top with no correction for the cell's charge, so they aren't transition levels. The nearest atoms needn't all be bonded.", "host_band_edges_on_r²SCAN+rVV10's_structure_with_the_mean_potentials_aligned": {"r²SCAN+rVV10": {"valence_band_top_eV": 0.0, "conduction_band_bottom_eV": 2.42}, "HSE06": {"valence_band_top_eV": -0.35, "conduction_band_bottom_eV": 2.6}}, "host_static_permittivity_in_r²SCAN_principal_values": [7.8, 8.1, 8.1], "r²SCAN+rVV10": {"moments_and_shares": "within VASP's atomic spheres", "nearest_atoms_of_the_replaced_atom_Å": {"Se": [2.55, 2.55, 2.55, 2.55]}, "by_charge": {"+1": {"no_atom_moved_in_this_functional": true, "nearest_atoms_Å": {"Se": [2.59, 2.6, 2.6, 2.6]}, "guest_off_its_site_Å": 0.0, "largest_move_of_a_host_atom_Å": 0.07, "the_cell's_moment_μB": 0, "highest_filled_orbital": {"eV": -0.3, "percent_on_the_guest": 0}, "lowest_empty_orbital": {"eV": 2.91, "percent_on_the_guest": 31}}, "0": {"is_settled": false, "nearest_atoms_Å": {"Se": [2.75, 2.75, 2.76, 2.76]}, "guest_off_its_site_Å": 0.01, "largest_move_of_a_host_atom_Å": 0.22, "percent_of_the_trapped_carrier_on_the_guest": 36}}}, "HSE06": {"moments_and_shares": "Hirshfeld's and Voronoi's, in our DFT code", "nearest_atoms_of_the_replaced_atom_Å": {"Se": [2.54, 2.54, 2.54, 2.54]}, "by_charge": {"+1": {"nearest_atoms_Å": {"Se": [2.57, 2.57, 2.57, 2.57]}, "guest_off_its_site_Å": 0.0, "largest_move_of_a_host_atom_Å": 0.06, "the_cell's_moment_μB": 0, "highest_filled_orbital": {"eV": -0.32, "percent_on_the_guest": 0}, "lowest_empty_orbital": {"eV": 3.61, "percent_on_the_guest": 20}}}}, "DD-RSH-CAM": {"moments_and_shares": "Hirshfeld's and Voronoi's, in our DFT code", "nearest_atoms_of_the_replaced_atom_Å": {"Se": [2.54, 2.54, 2.54, 2.54]}, "by_charge": {"+1": {"nearest_atoms_Å": {"Se": [2.56, 2.57, 2.57, 2.57]}, "guest_off_its_site_Å": 0.0, "largest_move_of_a_host_atom_Å": 0.06, "the_cell's_moment_μB": 0, "highest_filled_orbital": {"eV": -0.33, "percent_on_the_guest": 0}, "lowest_empty_orbital": {"eV": 4.41, "percent_on_the_guest": 21}}, "-1": {"nearest_atoms_Å": {"Se": [2.73, 2.74, 2.84, 3.39], "Mg": [2.95], "Zn": [3.24, 3.26]}, "guest_off_its_site_Å": 1.21, "largest_move_of_a_host_atom_Å": 0.47, "the_cell's_moment_μB": 0, "highest_filled_orbital": {"eV": 2.15, "percent_on_the_guest": 31}, "lowest_empty_orbital": {"eV": 4.86, "percent_on_the_guest": 2}}}}}, "structure": {"host": {"relaxed_in": "r²SCAN+rVV10", "relaxed_by": "our DFT code", "cell": {"a": 4.081, "c": 5.816}, "sites": [["Mg", "1a", 0, 0, 0], ["Zn", "1c", 0.5, 0.5, 0.5], ["Se", "2g", 0, 0.5, 0.2628]], "starting_structure": "an ordered model of a disordered alloy, made by putting other elements into a structure from the Materials Project or the Crystallography Open Database and relaxing it with the learned potential PET-OMat"}, "defect_in_r²SCAN+rVV10": {"supercell_vectors_Å": [[-4.081, -8.161, -5.816], [4.081, -8.161, 5.816], [-8.161, 4.081, 5.816]], "the_16_nearest_atoms_from_the_guest_by_charge_Å": {"+1": [["Se", 0.0, -2.08, 1.56], ["Se", 2.08, 0.0, -1.55], ["Se", 0.0, 2.08, 1.56], ["Se", -2.08, 0.01, -1.55], ["Mg", 0.0, -4.11, -0.03], ["Mg", 4.12, 0.0, 0.03], ["Mg", -4.12, 0.01, 0.03], ["Mg", 0.0, 4.12, -0.02], ["Zn", 2.02, -2.09, -2.93], ["Zn", 2.1, -2.02, 2.94], ["Zn", -2.03, -2.08, -2.94], ["Zn", -2.1, -2.03, 2.93], ["Zn", 2.1, 2.03, 2.93], ["Zn", -2.03, 2.1, -2.93], ["Zn", -2.1, 2.03, 2.93], ["Zn", 2.04, 2.1, -2.93]], "0, not settled": [["Se", 0.0, 2.18, 1.67], ["Se", -0.01, -2.18, 1.68], ["Se", -2.2, -0.01, -1.66], ["Se", 2.19, 0.0, -1.67], ["Mg", 0.0, 4.08, -0.01], ["Mg", 0.0, -4.08, 0.0], ["Mg", 4.09, 0.01, 0.02], ["Mg", -4.13, -0.03, -0.02], ["Zn", 2.07, -2.06, 2.97], ["Zn", 2.07, 2.07, 2.96], ["Zn", -2.08, 2.06, -2.96], ["Zn", 2.05, 2.07, -2.97], ["Zn", -2.08, 2.07, 2.96], ["Zn", 2.06, -2.08, -2.97], ["Zn", -2.08, -2.07, -2.96], ["Zn", -2.09, -2.07, 2.97]]}}}, "notes": {"on all the methods": ["Charges from +1 to −1 were calculated, in a supercell of 48 atoms whose images lie 10.8 Å apart. There, at one mean-value k-point, away from Γ, VASP relaxed 32 defect structures with PBEsol, and then, with r²SCAN+rVV10, the best at each charge that the defect held. A relaxation stops, often at its first step in the second functional, once it is predicted to gain under 4 meV more in the first or 8 meV in the second (16 after its first step), and that gain is counted. One that runs out of steps may have up to 50 meV left. The size correction (after Kumagai and Oba) uses a static permittivity of 7.8 to 8.1 by axis. Of the structures in PBEsol, 20 began from random distortions, at charges of +1, 0 and −1. Where PBEsol left other forms near the best there, the lowest few were relaxed in r²SCAN+rVV10 too. Last, three in PBEsol began from the best structure of a nearby charge. That stage found no clearly lower state that is counted.", "Only the nearest neighbours are listed, so longer bonds may be left out.", "Every value leaves out spin–orbit coupling, which in r²SCAN+rVV10 narrows the host's gap by 0.12 eV (5%).", "The host was relaxed with its symmetry kept. On a coarser k-mesh that both codes took, VASP's gap with the supercell's PAW files differs from our DFT code's in HSE06 by −0.015 eV (−0.5%), and in DD-RSH-CAM by −0.023 eV (−0.6%).", "DD-RSH-CAM's share of exact exchange comes from the electronic permittivity in r²SCAN, and wasn't made self-consistent. Fitted to the screening in the random-phase approximation on r²SCAN's bands, its inverse range is 1.19 Å⁻¹.", "The search can still miss a lower structure. In 91 settled defects of a random sample, twelve further random starting structures at each charge that they held lowered the least energy at some Fermi level by over 0.1 eV in 11, in r²SCAN's first supercell. The median of those falls was 0.4 eV (17% of the gap), and the largest 1.9 eV. Counting unstable charges too, 27 of 424 states fell by over 0.1 eV. This record's values include no such further random structures.", "To scale any error here, 0.1 eV is 3.4% of this crystal's gap in HSE06. The tests and other runs of ours that the methods' notes cite mostly used earlier builds of the programs."], "on r²SCAN+rVV10": ["Aligned by the mean electrostatic potential, HSE06's valence-band top lies 0.35 eV below r²SCAN+rVV10's, and its conduction-band bottom 0.18 eV above r²SCAN+rVV10's, whose gap is 2.42 eV with the supercell's settings. Unless it is said below, a deep level stays put while those edges move, so its depth changes by that edge's shift.", "With r²SCAN+rVV10, VASP also relaxed the states that are stable or nearly so in a larger supercell, of 96 atoms whose images lie 14.2 Å apart, and corrected them likewise. That changed their energies by −0.02 eV at +1, −0.01 eV at 0, 0.00 eV at 0 with the electron trapped and 0.00 eV at −1. The results include those changes, while the structures and the relaxation that follows a capture are the first cell's. Any other charge takes the change of the nearest one that was repeated without a trapped carrier. Counting from the valence-band top, the first cell alone gave (+1/0) at 2.55 eV. Not all of that is settled.", "It isn't known whether the defect can turn negative.", "At a charge of +1, it has 4 Se at 2.60 Å, where Mg had 4 Se at 2.55 Å. At a charge of 0 the defect has the localised electron. 36% of its orbital is on one In, with 51% in all on four Se nearby. The In's 4 bonds to Se, of 2.60 Å, lengthen by 0.16 Å.", "At a charge of −1 it or the atoms near it can rearrange, but the best such structure that was found misses being stable by 0.21 eV where it comes nearest: it has 3 Se at 2.74 to 2.86 Å, 1 Mg at 2.93 Å and 2 Zn at 3.24 Å, where Mg had 4 Se at 2.55 Å (of which 1 Se is now 3.43 Å away), and lies 1.2 Å off the site.", "These energies put the crystal 29 meV per atom above its competing phases of other formulas, which is within the functional's error, so it is taken as level with them, which narrows the chemical potentials' range or fixes them.", "The following capture's numbers are only for information, and aren't settled, since the energy of one of its two charges isn't. At a charge of 0 the defect can capture a hole from the valence-band top, which frees 2.57 eV. The atoms then move, by 3.6 amu^½ Å in mass-weighted distance, and give 0.60 eV to phonons, so the emission peaks at 1.97 eV. Of that relaxation, 0.12 eV is the correction for the cell's size, mostly for the ions' polarisation beyond it. The motion and its forces are only those within the cell. By the forces that set off that motion, the phonons' mean energy is 21 meV, and so the Huang–Rhys factor is 28. That makes the band 0.27 eV wide at half its height in the cold, and 0.43 eV at 300 K. The two states' parabolas cross 1.6 eV up, which is the classical barrier to capture without light. Any error in HSE06's gap passes into these energies.", "At a charge of 0 the electron is loosely trapped. In our tests such ones came out up to 1.1 eV deeper than in HSE06, so that charge's energy and levels aren't settled.", "These numbers aren't settled, and are only for information. With the Fermi level at the valence-band top, the formation energy came out at 0.90 eV at a charge of 0. A localised carrier's energy is from an orbital of the distorted cell without it, and moves with its band edge from r²SCAN to HSE06. Counted from the valence-band top, the runs put the level (+1/0) at 2.57 eV.", "With the Fermi level less than 1.67 eV above the valence-band top its energy is below zero, so it would form until it had pushed the Fermi level back.", "HSE06 often makes so wide a gap too narrow, by a few tenths of an eV or, in the widest, by over 2 eV, so levels may lie further from one edge or both than is given, and one just inside the true gap may be missed. The edges' error also passes into the formation energies of charged states, and of those with a shallow or localised carrier.", "The chemical potentials rest on energies at 0 K in r²SCAN+rVV10, by our DFT code, of the elements, the host and any competing phases, each relaxed within its symmetry and searched for lower magnetic states in small cells. Those phases were picked from lists of known and predicted crystals by earlier calculations and learned potentials' estimates, so one may have been missed. Unmeasured cells that seem to be only the host with a little of the guest weren't counted.", "The formation energy depends only on the difference between the two chemical potentials, and other pairs may give the same."], "on HSE06": ["Our DFT code then relaxed the perfect cell and four of the defect's structures in HSE06, on the same lattice but without dispersion forces. The perfect cell's atoms moved by up to 0.01 Å, which gained 0.00 eV, and the defect's structures were given the same moves beforehand. The valence-band top and the gap of 2.94 eV are HSE06's by our DFT code for the crystal's own cell, whose atoms were relaxed likewise, but on a k-mesh and with its symmetry kept. That hardly changed the gap.", "At each structure's end our DFT code searched for a lower electronic state, with the net spin free. The atoms were held in that search, so it can miss a state that is lower only once they have moved. For the states that count it found none more than 0.03 eV lower.", "With r²SCAN+rVV10, VASP also relaxed the states that are stable or nearly so in a larger supercell, of 96 atoms whose images lie 14.2 Å apart, and corrected them likewise. That changed their energies by −0.02 eV at +1, 0.00 eV at 0 and 0.00 eV at −1. HSE06 wasn't run in that cell, and its energies at those charges are given the same changes. Any other charge takes the change of the nearest one that was repeated without a trapped carrier. Where its own electron is spread and not trapped, that state takes the change of the one without it.", "As the Fermi level rises through the gap, the defect's charge goes from +1 to 0. (+1/0) isn't settled: at a charge of 0, the study in r²SCAN, with self-interaction taken out, traps its electron, and the hybrid binds it less than that study does, and by under 0.6 eV if at all, starting from a structure from that study. Whatever that state's energy, the charges +1 and −1 cross 2.94 eV above the valence-band top and 0.00 eV below the conduction-band bottom, so the donor level is at least that deep. It isn't known whether the defect can turn negative.", "Counting from the valence-band top, the study from r²SCAN+rVV10's energies, in the same gap, has (+1/0) at 2.57 eV. That study's energy at a charge of 0 isn't plain r²SCAN's, whose self-interaction tends to spread a carrier. The trapped electron's energy is taken from its orbital, as calculated in the same structure without that carrier. Not all of that study's levels are settled.", "At a charge of +1, it has 4 Se at 2.57 Å, where Mg had 4 Se at 2.55 Å.", "At a charge of −1 it can rearrange, but the best such structure that was found misses being stable by 0.03 eV where it comes nearest: it has 3 Se at 2.74 to 2.85 Å, 1 Mg at 2.94 Å and 2 Zn at 3.24 Å, where Mg had 4 Se at 2.55 Å (of which 1 Se is now 3.43 Å away), and lies 1.2 Å off the site.", "The defect's own relaxation in HSE06 gained 0.00 eV at +1 and 0.00 eV at −1. With self-interaction taken out, the study in r²SCAN traps an electron 0.37 eV from the conduction-band bottom, at a charge of 0. Methods can differ by half an eV or more on such a carrier, even on one structure.", "These further numbers aren't settled. A state at a charge of 0 isn't counted, since a carrier is bound less than in r²SCAN with its self-interaction taken out. If it is counted, then by HSE06's own states, at +1, 0 and −1, (+1/0) lies 0.04 eV inside the conduction band.", "No starting structure put a second electron into the first one's distortion, so a state with two may lie lower than any here, which would deepen its level or add one.", "HSE06 often makes so wide a gap too narrow, by a few tenths of an eV or, in the widest, by over 2 eV, so levels may lie further from one edge or both than is given, and one just inside the true gap may be missed."], "on DD-RSH-CAM": ["Our DFT code then relaxed the perfect cell and four of the defect's structures in DD-RSH-CAM, on the same lattice but without dispersion forces. The perfect cell's atoms moved by up to 0.02 Å, which gained 0.04 eV, and the defect's structures were given the same moves beforehand. The valence-band top and the gap of 3.75 eV are DD-RSH-CAM's by our DFT code for the crystal's own cell, whose atoms were relaxed likewise, but on a k-mesh and with its symmetry kept. That widened the gap by 0.01 eV. DD-RSH-CAM's share of exact exchange falls from 100% at short range to 19% at long range, which is the inverse of the crystal's electronic permittivity, and is half way between at 0.4 Å.", "At each structure's end our DFT code searched for a lower electronic state, with the net spin free. The atoms were held in that search, so it can miss a state that is lower only once they have moved. For the states that count it found none more than 0.03 eV lower.", "With r²SCAN+rVV10, VASP also relaxed the states that are stable or nearly so in a larger supercell, of 96 atoms whose images lie 14.2 Å apart, and corrected them likewise. That changed their energies by −0.02 eV at +1, 0.00 eV at 0 and 0.00 eV at −1. DD-RSH-CAM wasn't run in that cell, and its energies at those charges are given the same changes. Any other charge takes the change of the nearest one that was repeated without a trapped carrier. Where its own electron is spread and not trapped, that state takes the change of the one without it.", "As the Fermi level rises through the gap, the defect's charge goes from +1 to −1. (+1/−1) lies 3.45 eV above the valence-band top and 0.30 eV below the conduction-band bottom. It takes more than one electron at once, but there the charge 0 lies 0.07 eV higher, so near that a negative U isn't shown.", "Counting from the valence-band top, the study from r²SCAN+rVV10's energies, in HSE06's gap of 2.9 eV, has (+1/0) at 2.57 eV. That puts (+1/0) 0.37 eV below HSE06's conduction-band bottom. That study's energy at a charge of 0 isn't plain r²SCAN's, whose self-interaction tends to spread a carrier. The trapped electron's energy is taken from its orbital, as calculated in the same structure without that carrier. Not all of that study's levels are settled.", "At a charge of +1, it has 4 Se at 2.57 Å, where Mg had 4 Se at 2.54 Å. At a charge of −1, it has 3 Se at 2.73 to 2.84 Å, 1 Mg at 2.95 Å and 2 Zn at 3.25 Å, where Mg had 4 Se at 2.54 Å (of which 1 Se is now 3.39 Å away), and lies 1.2 Å off the site.", "The defect's own relaxation in DD-RSH-CAM gained 0.00 eV at +1, 0.00 eV at 0 and 0.01 eV at −1. With self-interaction taken out, the study in r²SCAN traps an electron 0.37 eV from the conduction-band bottom, at a charge of 0. Methods can differ by half an eV or more on such a carrier, even on one structure.", "The following capture's numbers are only for information, and aren't settled, since one of its two states isn't counted as stable. At a charge of −1 the defect can capture a hole from the valence-band top, which frees 3.38 eV. The atoms then move, by 14.8 amu^½ Å in mass-weighted distance, and give 0.85 eV to phonons, so the emission peaks at 2.53 eV. Of that relaxation, 0.12 eV is the correction for the cell's size, mostly for the ions' polarisation beyond it. The motion and its forces are only those within the cell. By the forces that set off that motion, the phonons' mean energy is 18 meV, and so the Huang–Rhys factor is 47. That makes the band 0.29 eV wide at half its height in the cold, and 0.50 eV at 300 K. The two states' parabolas cross 1.9 eV up, which is the classical barrier to capture without light. Any error in DD-RSH-CAM's gap passes into these energies. This capture is at the level (0/−1), 3.38 eV above the valence-band top and 0.37 eV below the conduction-band bottom. That isn't among the levels above, since the state at a charge of 0 misses being stable by 0.07 eV where it comes nearest. In that state, with one unpaired electron and 44% of the atoms' spin on one In and one Se, it has 4 Se at 2.72 Å, where Mg had 4 Se at 2.54 Å.", "No starting structure put a second electron into the first one's distortion, so a state with two may lie lower than any here, which would deepen its level or add one."]}, "run_times": ["HSE06 single point, with a search for lower states, in our DFT code (48 atoms): 129 s on 8 vCPUs (AMD EPYC).", "HSE06 relaxation, with a search for lower states, in our DFT code, 5 runs (48 atoms): 86 to 230 s each on 8 vCPUs (AMD EPYC).", "HSE06 band edges of the host in our DFT code (4 atoms): 5 s on 16 vCPUs (AMD EPYC).", "HSE06 relaxation of the host's own cell in our DFT code (4 atoms): 27 s on 8 vCPUs (Intel Xeon).", "HSE06 band edges of the host in our DFT code (4 atoms): 19 s on 8 vCPUs (Intel Xeon).", "DD-RSH-CAM single point, with a search for lower states, in our DFT code, 2 runs (48 atoms): 221 to 225 s each on 8 vCPUs (AMD EPYC).", "DD-RSH-CAM relaxation, with a search for lower states, in our DFT code, 5 runs (48 atoms): 173 to 497 s each on 8 vCPUs (AMD EPYC, Intel Xeon).", "DD-RSH-CAM band edges of the host in our DFT code (4 atoms): 6 s on 16 vCPUs (AMD EPYC).", "DD-RSH-CAM relaxation of the host's own cell in our DFT code (4 atoms): 16 s on 8 vCPUs (Intel Xeon).", "DD-RSH-CAM band edges of the host in our DFT code (4 atoms): 14 s on 8 vCPUs (Intel Xeon).", "HSE06 single point of a reference in our DFT code, 2 runs (1 to 2 atoms): 15 to 17 s each on 8 vCPUs (AMD EPYC).", "r²SCAN+rVV10 single point, with a search for lower states, in our DFT code, 3 runs (48 atoms): 37 to 41 s each on 8 vCPUs (AMD EPYC).", "r²SCAN+rVV10 single point of a reference in our DFT code, 2 runs (1 to 2 atoms): 3 to 5 s each on 8 vCPUs (AMD EPYC, Intel Xeon)."]}